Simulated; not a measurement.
{"material": "amorphous SiO₂/largely crystalline HfO₂ with an oxide layer of 50% Tb and 50% Tm", "family": "dipole layers between amorphous silica and largely crystalline hafnia", "design": {"dopant": "Tb", "codopant": "Tm", "share": 50}, "added_cations_1e14_per_cm2": {"Tb": 3.63, "Tm": 3.63}, "method": "Learned potentials made this structure. NEP89 quenched the two films, and PET-MAD relaxed them, and then, with every mass set to 25 u, melted the middle of the stack at 5000 K, held it at 3200 K for 4.5 ps, cooled it to 1400 K in 9 ps and then to 100 K, and relaxed it. r²SCAN in our DFT code at 500 eV (PAW, Γ point, dipole correction) then relaxed it for up to 12 steps, towards 0.12 eV/Å. Atoms tagged 0 stayed where the potentials put them, and those tagged 2 moved as one body. The undoped stacks' and crystalline oxides' values were calculated beforehand in our DFT code, with the same PAW files. A threshold shift is the vacuum step of a blank, which is the same stack with a layer of HfO₂, less this stack's. The learned potential is poor for open 4f shells, so it melted Y in place of Tb, and only the DFT relaxation tells the two apart. There Tb is trivalent, with its 4f electrons held in the core, so their levels are left out of the gap. The learned potential is poor for open 4f shells, so it melted Lu in place of Tm, and only the DFT relaxation tells the two apart. There Tm is trivalent, with its 4f electrons held in the core, so their levels are left out of the gap.", "check_against_measurements": "This method missed its check: for six elements, differences between mean shifts were 0.32 V off, where 0.25 was allowed and predicting no change gives 0.44. That supports a large change's direction, and not its size. The other quantities are unchecked. No measured shift was compared for Tb. No measured shift was compared for Tm.", "limits": "There is no silicon channel, gate metal or fixed charge, and the layer was put at the interface by hand. The potentials have no explicit long-range electrostatics. PET-MAD's energies favour large dipoles more than r²SCAN's do, so it probably exaggerates differences between layers. The slab's free faces can set its gap. The melt's height is fixed by an assumed volume for each oxide, which the added thickness mostly repeats.", "note": "This is one small glass. Its step scatters from glass to glass by 0.6 to 1.2 V, depending on the layer, so only the mean of many is a prediction. A state's shares are as our DFT code divides it among the atoms, and another division would give other shares.", "caution": "Some of these results are doubtful; see the notes after them.", "zero_of_the_shifts": "The blank only adds HfO₂ to HfO₂, which should shift nothing, yet its vacuum step lies 0.26 ± 0.05 V from that of the stack with no layer, for an unknown cause. So the zero of these shifts is unsure by about that much, and those from the blank were mostly more negative than the measured ones.", "threshold_shift_of_all_cells_V": {"mean": -0.295, "standard_error": 0.077, "cells": 128, "mean_from_the_stack_with_no_layer": -0.03}, "r2SCAN": {"vacuum_step_hafnia_less_silica_eV": -0.197, "slab_gap_eV": 4.062, "highest_filled_state_shares": {"Si": 0.0, "O": 0.95, "Hf": 0.03, "Tm": 0.02, "Tb": 0.0}, "lowest_empty_state_shares": {"Si": 0.2, "O": 0.66, "Hf": 0.06, "Tm": 0.04, "Tb": 0.03}, "threshold_shift_V": -1.33, "largest_force_left_eV_per_angstrom": 0.711, "dopants": {"Tb": {"effective_coordination_number": 5.19, "oxygen_bond_angstrom": 2.288, "share_of_its_oxygens_on_Si": 0.37, "share_of_its_oxygens_on_Hf": 0.58}, "Tm": {"effective_coordination_number": 5.21, "oxygen_bond_angstrom": 2.196, "share_of_its_oxygens_on_Si": 0.35, "share_of_its_oxygens_on_Hf": 0.5}}, "Si_O_Si_bridges": 44, "oxygens_on_one_Si": 8, "O_O_bonds": 0}, "structure_from_the_learned_potentials": {"cell_angstrom": [10.5, 10.5, 29.0], "elements": "Si Si O O Si O Si O Si Si O O O O O O Si O O Si O O Si O O O O O Si O O O O Si O O Si Si O O Si O Si Si O O Si Si O O O O O O Si O O O O O O O Si O O Si O Si Si O O Si O O O Hf Hf O Hf Hf O Hf Hf O O O O O O Hf O O O O O O O O O Hf Hf O O O Hf Hf O O O Hf O O O O Hf O Hf O O Hf Hf O Hf Hf Hf Hf O O O O O Hf O Hf O O O O O Hf O O O Hf O O O O Tm O O O Tm Tm Tb Tb Tb Tm O O O O Tb O", "tags": "10101111000111100010000110110000000110011110001110101001110001100001000111221222111212212211122122212112111212222121112212112121112222112121112211111111111111111111", "positions_angstrom": [[0.085, 3.57, 11.687], [3.743, 7.962, 6.116], [0.337, 6.922, 12.797], [6.683, 7.696, 8.011], [9.91, 6.603, 11.571], [1.413, 7.962, 9.403], [6.748, 10.312, 12.099], [2.699, 5.621, 9.148], [7.82, 4.75, 7.169], [2.595, 2.684, 7.446], [5.491, 1.182, 6.282], [2.779, 0.172, 13.173], [6.077, 3.469, 12.004], [5.302, 8.56, 15.141], [6.421, 10.308, 10.499], [7.615, 5.301, 8.688], [2.109, 6.927, 8.426], [10.08, 1.79, 8.282], [6.285, 6.872, 10.44], [6.416, 6.373, 8.896], [4.412, 10.348, 8.245], [3.906, 3.559, 7.765], [4.159, 0.345, 6.708], [5.395, 0.323, 12.894], [6.147, 6.364, 13.054], [9.396, 4.462, 7.006], [3.72, 2.475, 12.502], [4.084, 0.725, 10.655], [6.806, 7.455, 6.399], [1.114, 6.364, 7.294], [6.284, 1.548, 8.779], [2.072, 2.208, 8.882], [2.573, 7.153, 5.264], [4.028, 4.717, 8.886], [5.128, 5.672, 8.233], [0.269, 2.32, 10.676], [10.474, 8.7, 9.36], [6.64, 1.864, 7.214], [7.368, 5.939, 6.144], [10.068, 5.008, 11.047], [9.268, 1.473, 13.399], [9.262, 2.976, 12.601], [1.459, 0.464, 14.179], [9.496, 8.738, 6.471], [3.752, 9.564, 5.816], [1.523, 3.654, 6.772], [3.958, 0.9, 12.295], [0.672, 1.449, 9.394], [4.285, 4.122, 10.362], [0.493, 5.216, 5.076], [8.332, 6.452, 12.04], [6.892, 3.44, 6.936], [1.31, 3.8, 12.616], [9.544, 8.254, 8.033], [1.056, 6.641, 5.702], [9.722, 7.883, 10.553], [8.015, 0.651, 12.701], [0.403, 10.298, 9.589], [3.296, 7.754, 7.681], [2.926, 1.389, 6.555], [8.011, 1.134, 6.816], [0.204, 0.76, 13.128], [4.516, 3.826, 11.961], [10.473, 7.84, 5.519], [5.292, 7.533, 5.784], [9.605, 1.288, 6.788], [10.063, 10.273, 6.406], [5.27, 0.482, 9.525], [0.107, 3.94, 6.068], [7.954, 8.522, 5.929], [10.096, 2.412, 5.68], [6.877, 7.213, 11.922], [3.455, 5.747, 19.706], [6.64, 7.456, 18.208], [1.903, 3.998, 22.107], [8.623, 0.497, 23.489], [6.991, 2.233, 18.811], [4.621, 7.503, 21.913], [3.376, 0.499, 23.498], [6.037, 2.248, 22.388], [5.846, 9.214, 20.236], [2.506, 8.998, 17.86], [9.144, 3.594, 16.078], [9.874, 4.001, 21.902], [9.063, 6.061, 19.258], [9.873, 0.5, 21.906], [4.672, 2.252, 23.865], [0.671, 9.246, 20.314], [4.622, 0.503, 21.91], [0.79, 5.749, 22.388], [9.109, 8.952, 18.817], [10.493, 4.659, 15.117], [9.198, 1.652, 15.012], [9.871, 7.5, 21.903], [1.902, 7.501, 22.108], [5.492, 5.733, 15.737], [9.92, 2.252, 23.863], [7.48, 9.25, 23.912], [7.48, 5.745, 23.917], [7.17, 9.424, 18.688], [6.037, 9.249, 22.39], [8.22, 0.731, 19.317], [3.259, 9.265, 19.702], [2.23, 2.249, 23.924], [7.258, 5.519, 18.76], [10.164, 0.379, 19.722], [2.452, 6.146, 14.973], [2.231, 9.25, 23.923], [0.858, 7.808, 17.786], [3.375, 7.499, 23.5], [7.152, 0.499, 22.097], [4.622, 4.006, 21.913], [1.902, 0.499, 22.11], [7.901, 5.132, 16.872], [0.789, 2.249, 22.392], [5.582, 2.235, 20.266], [6.017, 3.825, 16.081], [5.994, 5.942, 20.266], [9.921, 9.245, 23.863], [8.626, 7.496, 23.489], [10.121, 4.081, 19.66], [7.479, 2.247, 23.912], [4.354, 0.49, 19.853], [4.565, 7.356, 19.691], [0.788, 9.248, 22.391], [10.457, 7.464, 19.551], [7.152, 3.999, 22.098], [10.354, 3.379, 17.751], [8.135, 3.714, 19.53], [1.015, 9.676, 15.099], [7.149, 7.497, 22.105], [3.375, 3.999, 23.499], [9.921, 5.746, 23.86], [8.625, 3.996, 23.488], [0.769, 5.679, 20.242], [0.372, 2.237, 20.215], [4.672, 5.75, 23.874], [7.43, 2.452, 16.912], [2.229, 5.75, 23.919], [3.954, 3.888, 19.308], [4.881, 2.337, 15.541], [7.506, 3.857, 14.708], [4.674, 9.252, 23.869], [6.035, 5.747, 22.396], [7.028, 8.743, 12.375], [3.95, 7.749, 17.785], [7.325, 9.692, 16.691], [5.727, 0.512, 18.296], [2.01, 1.932, 17.373], [0.585, 0.296, 17.936], [9.054, 7.864, 15.591], [3.958, 4.882, 13.052], [4.353, 6.743, 14.349], [7.584, 4.479, 12.8], [0.42, 6.831, 14.924], [5.275, 0.168, 15.967], [9.635, 9.75, 16.405], [6.952, 7.468, 16.011], [3.08, 1.925, 19.428], [5.742, 4.002, 18.246], [1.759, 1.787, 15.126], [3.308, 0.135, 17.051], [2.322, 3.989, 14.408], [3.037, 3.758, 17.6]]}, "structure_after_r2SCAN": {"cell_angstrom": [10.5, 10.5, 29.0], "elements": "Si Si O O Si O Si O Si Si O O O O O O Si O O Si O O Si O O O O O Si O O O O Si O O Si Si O O Si O Si Si O O Si Si O O O O O O Si O O O O O O O Si O O Si O Si Si O O Si O O O Hf Hf O Hf Hf O Hf Hf O O O O O O Hf O O O O O O O O O Hf Hf O O O Hf Hf O O O Hf O O O O Hf O Hf O O Hf Hf O Hf Hf Hf Hf O O O O O Hf O Hf O O O O O Hf O O O Hf O O O O Tm O O O Tm Tm Tb Tb Tb Tm O O O O Tb O", "tags": "10101111000111100010000110110000000110011110001110101001110001100001000111221222111212212211122122212112111212222121112212112121112222112121112211111111111111111111", "positions_angstrom": [[0.269, 3.438, 11.738], [3.743, 7.962, 6.116], [0.434, 6.91, 12.718], [6.683, 7.696, 8.011], [9.943, 6.539, 11.573], [1.428, 7.96, 9.407], [6.825, 10.208, 11.923], [2.699, 5.624, 9.143], [7.82, 4.75, 7.169], [2.595, 2.684, 7.446], [5.491, 1.182, 6.282], [2.937, 0.16, 13.135], [6.265, 3.634, 11.709], [4.924, 8.577, 14.769], [6.424, 10.153, 10.354], [7.615, 5.301, 8.688], [2.109, 6.927, 8.426], [10.08, 1.79, 8.282], [6.266, 6.798, 10.468], [6.416, 6.373, 8.896], [4.412, 10.348, 8.245], [3.906, 3.559, 7.765], [4.159, 0.345, 6.708], [5.547, 0.3, 12.783], [6.191, 6.521, 13.232], [9.396, 4.462, 7.006], [3.944, 2.455, 12.408], [4.128, 0.662, 10.613], [6.806, 7.455, 6.399], [1.114, 6.364, 7.294], [6.284, 1.548, 8.779], [2.072, 2.208, 8.882], [2.573, 7.153, 5.264], [4.028, 4.717, 8.886], [5.128, 5.672, 8.233], [0.396, 2.234, 10.676], [10.473, 8.663, 9.362], [6.64, 1.864, 7.214], [7.368, 5.939, 6.144], [10.061, 4.86, 11.186], [9.383, 1.144, 13.168], [9.477, 2.67, 12.536], [1.552, 0.254, 14.085], [9.496, 8.738, 6.471], [3.752, 9.564, 5.816], [1.523, 3.654, 6.772], [4.092, 0.882, 12.23], [0.696, 1.401, 9.364], [4.251, 4.096, 10.326], [0.493, 5.216, 5.076], [8.351, 6.387, 12.004], [6.892, 3.44, 6.936], [1.484, 3.655, 12.655], [9.544, 8.254, 8.033], [1.056, 6.641, 5.702], [9.724, 7.776, 10.505], [8.167, 0.506, 12.304], [0.388, 10.262, 9.554], [3.296, 7.754, 7.681], [2.926, 1.389, 6.555], [8.011, 1.134, 6.816], [0.284, 0.327, 13.014], [4.693, 3.827, 11.862], [10.473, 7.84, 5.519], [5.292, 7.533, 5.784], [9.605, 1.288, 6.788], [10.063, 10.273, 6.406], [5.294, 0.444, 9.482], [0.107, 3.94, 6.068], [7.954, 8.522, 5.929], [10.096, 2.412, 5.68], [6.889, 7.141, 11.944], [3.002, 5.59, 19.1], [6.377, 7.291, 17.575], [1.502, 3.743, 21.472], [8.222, 0.242, 22.854], [6.67, 2.031, 18.282], [4.22, 7.248, 21.279], [2.975, 0.244, 22.864], [5.636, 1.994, 21.754], [5.447, 8.958, 19.599], [2.126, 8.91, 17.082], [8.801, 3.28, 15.61], [9.472, 3.746, 21.268], [8.694, 5.873, 18.646], [9.471, 0.245, 21.272], [4.271, 1.998, 23.23], [0.305, 8.964, 19.721], [4.221, 0.248, 21.276], [0.388, 5.494, 21.754], [8.807, 8.763, 18.216], [9.662, 4.607, 14.44], [9.12, 1.242, 14.754], [9.47, 7.246, 21.269], [1.501, 7.246, 21.474], [5.243, 5.642, 15.551], [9.519, 1.997, 23.228], [7.079, 8.995, 23.278], [7.078, 5.49, 23.283], [6.846, 9.212, 18.127], [5.636, 8.994, 21.756], [7.909, 0.522, 18.758], [2.845, 9.01, 19.057], [1.828, 1.995, 23.29], [6.864, 5.382, 18.148], [9.79, 0.1, 19.177], [2.245, 5.739, 14.868], [1.829, 8.995, 23.289], [0.49, 7.581, 17.108], [2.973, 7.244, 22.866], [6.75, 0.244, 21.462], [4.221, 3.752, 21.278], [1.501, 0.244, 21.476], [7.619, 4.743, 16.401], [0.388, 1.994, 21.758], [5.23, 1.978, 19.664], [5.796, 3.704, 15.581], [5.507, 5.654, 19.603], [9.52, 8.991, 23.228], [8.225, 7.241, 22.855], [9.711, 3.884, 19.104], [7.078, 1.992, 23.277], [3.926, 0.266, 19.118], [4.077, 7.208, 19.026], [0.387, 8.994, 21.757], [10.133, 7.227, 18.914], [6.751, 3.744, 21.464], [10.151, 3.236, 17.18], [7.793, 3.526, 18.96], [1.338, 9.437, 15.051], [6.748, 7.242, 21.47], [2.973, 3.744, 22.865], [9.52, 5.492, 23.225], [8.224, 3.742, 22.853], [0.398, 5.445, 19.623], [0.017, 1.998, 19.541], [4.27, 5.495, 23.24], [7.031, 2.105, 16.346], [1.828, 5.495, 23.285], [3.718, 3.769, 18.859], [4.496, 2.318, 15.083], [7.201, 3.426, 14.239], [4.272, 8.997, 23.235], [5.634, 5.492, 21.762], [7.142, 8.689, 12.283], [3.533, 7.588, 17.087], [7.104, 9.533, 16.133], [5.499, 0.284, 17.757], [1.566, 1.885, 17.244], [0.342, 0.021, 17.46], [8.836, 7.725, 15.017], [4.127, 4.839, 12.974], [4.006, 6.66, 14.217], [8.001, 4.277, 12.572], [0.213, 6.478, 14.848], [5.105, 0.15, 15.548], [9.368, 9.543, 15.967], [6.703, 7.438, 15.31], [2.746, 1.894, 19.106], [5.456, 3.76, 17.705], [1.586, 1.612, 14.972], [3.129, 0.188, 16.994], [2.681, 3.617, 14.441], [2.808, 3.574, 17.08]]}, "notes_on_the_results": {"known_limit": "Where our DFT code holds a lanthanide's 4f shell in the core, it uses pslibrary's PAW files with an added f projector. That projector was set by agreement with VASP, so a repeat in VASP isn't wholly independent. "}, "run_times": ["melt and quench of 2 cells with the learned potential PET-MAD, 64 runs (164 atoms): 1,967 to 5,433 s each on 4 vCPUs (AMD EPYC, Intel Xeon).", "r²SCAN relaxation in our DFT code, 128 runs (164 atoms): 155 to 978 s each on 16 vCPUs (AMD EPYC, Intel Xeon).", "HSE06 single point in our DFT code, 4 runs (164 atoms): 608 to 1,750 s each on 16 vCPUs (AMD EPYC, Intel Xeon)."]}